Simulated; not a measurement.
{"material": "P2₁/m Pt₆Si₅(001) on Fm-3m Pt(111)", "family": "joints between two conductors", "design": {"substrate": "Pt", "film": "Pt6Si5", "fit": 1}, "method": "One abrupt interface between two stoichiometric slabs in vacuum, at 0 K, with the film strained to the substrate. Indices are on the axes of each space group's standard setting. Each crystal was relaxed beforehand in r²SCAN+rVV10 in VASP. The learned potential PET-MAD ranked its faces and endings, and with D3 chose the arrangement, and but for magnetic metals and some other magnets set the film's thinning and inner displacements and each slab's far face, which DFT holds as they are. r²SCAN+rVV10 in our DFT code (PAW, 480 eV, dipole correction) relaxed up to 6 Å on each side of the interface, and the same atoms of each slab alone, for up to three pairs of endings. The values are those of the pair with the highest work of separation less the cost of its two cuts, which is the potential's less what the bare slabs gain in DFT.", "check_against_measurements": {"summary": "The works were compared with published values for 30 pairs. The 6 pairs of solid elements, whose values rest on estimated surface energies, were 0.27 J/m² off (root mean square), but the 24 of a metal on a carbide, nitride or boride, mostly measured as liquid drops and then raised by 28% (the median by which the solid metals' calculated surface energies exceed their liquids' measured surface tensions), were 1.3 J/m² too high on average, and their differences hardly beat predicting none (1.15 against 1.26 J/m²). The work functions of 41 faces, nearly all of elements, were 0.31 eV off, and 0.11 eV too low on average. Works between other compounds, and the distance, are unchecked. About a fifth of the library was added after this comparison: most of its magnets, ordered alloys and semimetals, every crystal of over 24 atoms, and those with Pr, Nd or a noble gas.", "properties": {"work of separation": {"bar": "missed, with an error in a change of 1.18 J/m², against a bar of 0.45 and 1.44 for predicting no change", "least_change_taken_as_resolved": "1.45 J/m²"}, "contact potential": {"bar": "missed, with an error in a change of 0.41 eV, against a bar of 0.30 and 0.82 for predicting no change", "least_change_taken_as_resolved": "0.45 eV"}}}, "warnings": ["Nothing tests how far the two crystals would react in time, or whether this interface could be grown. Other faces, endings or oxygen contents can give very different values."], "caution": "Some of these results are doubtful; see the notes after them.", "substrate": {"formula": "Pt", "space_group": "Fm-3m", "lattice_lengths_A": [3.935, 3.935, 3.935], "face": "(111)", "cells_in_the_ending": 1, "outer_planes_before_relaxing": "Pt, Pt at 2.3 Å", "bare_work_function_eV": 5.86}, "film": {"formula": "Pt6Si5", "space_group": "P2_1/m", "lattice_lengths_A": [6.174, 3.518, 15.455], "face": "(001)", "cells_in_the_ending": 1, "outer_planes_before_relaxing": "Si, PtSi at 0.8 Å, Pt₂ at 2.5 Å", "on_the_relaxed_bare_face": "each element's outermost atom lies at a depth of 0.0 Å for Si and 0.8 Å for Pt", "note": "The lattice lengths are the unstrained crystal's, and the bare levels the strained film's.", "bare_work_function_eV": 5.03}, "fit": "2 cells of Pt₆Si₅(001) on 7 of Pt(111), with [110] along [2-31], in 46.9 Å² and 86 atoms; the film is strained by +4.6% and +3.3% in the plane and −2.6% along its normal", "values": {"work_of_separation_J_per_m2": 4.33, "shortest_distance_across_A": 2.29, "contact_potential_eV": -0.83}, "standard_errors": {}, "definitions": {"work_of_separation_J_per_m2": "The energy to part the interface into two relaxed slabs, with the film still strained.", "shortest_distance_across_A": "The shortest distance between an atom of the substrate and one of the film.", "contact_potential_eV": "The film's work function less the substrate's, on the bare faces that join."}, "search": ["the learned potential PET-MAD, with D3's dispersion, relaxed 96 placings of 3 pairs of endings, and has a work of separation of 4.46 J/m² for this one", "Pt₆Si₅ ends, before relaxing and in one cell of its face, in Si, PtSi at 0.8 Å, Pt₂ at 2.5 Å"], "other_endings": ["in the same DFT with Pt₆Si₅ ending in Pt, PtSi at 0.4 Å, Si at 1.7 Å, PtSi at 2.6 Å, which ranks 0.37 J/m² behind: contact potential −0.81 eV and work of separation 3.86 J/m², with a bare work function of 5.05 eV for Pt₆Si₅ and Si–Pt nearest across (its joined cell's furthest atom, of Si, moved 0.45 Å)", "in the same DFT with Pt₆Si₅ ending in PtSi, Pt at 0.4 Å, Pt at 2.0 Å, PtSi at 2.3 Å, which ranks 0.64 J/m² behind: contact potential −0.69 eV and work of separation 3.83 J/m², with a bare work function of 5.17 eV for Pt₆Si₅ and Si–Pt nearest across (its joined cell's furthest atom, of Pt, moved 0.31 Å)"], "bonding": "shortest distance across 2.29 Å (Si–Pt, the film's atom first); contacts within 1.17 times their covalent radii and 0.7 Å of both atoms' shortest: Si–Pt 23.4 per nm² at 2.29–2.52 Å, Pt–Pt 10.7 per nm² at 2.77–3.02 Å", "structure": {"cell_A": [[-1.391, 7.23, 0.0], [-5.566, -4.82, 0.0], [0.0, 0.0, 40.32]], "symbols": "Pt Pt Pt Pt Pt Pt Pt Pt Pt Pt Pt Pt Pt Pt Pt Pt Pt Pt Pt Pt Pt Pt Pt Pt Pt Pt Pt Pt Pt Pt Pt Pt Pt Pt Pt Pt Pt Pt Pt Pt Pt Pt Pt Si Pt Pt Si Pt Si Pt Si Pt Pt Si Si Pt Pt Si Si Pt Pt Si Pt Si Pt Si Pt Pt Si Pt Si Pt Si Pt Pt Si Si Pt Pt Si Si Pt Pt Si Pt Si", "substrate_atoms": 42, "positions_from_the_learned_potential_A": [[-2.78, -1.6, 6.87], [-4.17, -0.8, 9.17], [-2.78, 4.82, 11.42], [-2.78, -1.61, 13.66], [-4.18, -0.8, 15.94], [-4.12, -2.44, 18.26], [-4.17, 0.81, 6.87], [-5.56, 1.61, 9.17], [-2.78, 0.0, 11.42], [-4.18, 0.81, 13.68], [-5.55, 1.6, 15.96], [-5.57, 0.04, 18.36], [-1.39, 0.81, 6.87], [-2.78, 1.61, 9.17], [-0.0, -0.0, 11.42], [-1.38, 0.8, 13.67], [-2.78, 1.6, 15.99], [-2.79, -0.03, 18.24], [-2.78, 3.22, 6.87], [-4.17, 4.02, 9.17], [-1.39, 2.41, 11.42], [-2.78, 3.2, 13.68], [-4.15, 4.0, 15.95], [-4.16, 2.4, 18.4], [-5.56, 3.22, 6.87], [-5.56, -3.21, 9.17], [-4.17, 2.41, 11.42], [-5.56, 3.22, 13.66], [-5.56, -3.2, 15.94], [-6.94, 2.41, 18.22], [-5.56, -1.6, 6.87], [-1.39, 4.02, 9.17], [-4.17, -2.41, 11.42], [-5.57, -1.6, 13.68], [-1.4, 4.0, 16.01], [-1.35, 2.39, 18.44], [-1.39, 5.63, 6.87], [-1.39, -0.8, 9.17], [-5.57, -0.0, 11.42], [-1.39, 5.62, 13.67], [-1.38, -0.81, 15.92], [-2.76, 4.79, 18.34], [-6.29, -0.98, 33.43], [-5.87, 1.35, 33.45], [-3.23, -1.69, 33.0], [-2.12, 5.45, 31.57], [-5.09, -2.36, 31.57], [-4.73, 0.03, 31.3], [-6.06, 1.56, 29.98], [-1.6, -0.81, 29.19], [-4.21, -0.56, 29.08], [-5.96, 1.45, 27.63], [-5.76, -1.56, 27.54], [-1.37, -1.05, 26.7], [-4.85, 0.16, 25.91], [-6.36, 1.96, 24.94], [-5.35, -2.13, 24.92], [-1.35, 4.53, 23.85], [-3.22, -1.49, 23.06], [-6.1, 1.3, 22.25], [-5.54, -1.5, 22.31], [-1.54, 5.77, 20.11], [-2.63, -1.39, 20.65], [-5.34, -1.49, 20.03], [-3.51, 1.43, 33.43], [-3.09, 3.76, 33.45], [-0.45, 0.72, 33.0], [-4.9, 3.04, 31.57], [-2.31, 0.05, 31.57], [-1.94, 2.44, 31.3], [-3.28, 3.97, 29.98], [-4.38, -3.22, 29.19], [-1.43, 1.85, 29.08], [-3.18, 3.86, 27.63], [-2.97, 0.85, 27.54], [-4.15, -3.46, 26.7], [-2.07, 2.57, 25.91], [-3.56, 4.37, 24.93], [-2.55, 0.28, 24.91], [-4.16, 2.1, 23.84], [-0.55, 0.95, 23.2], [-3.37, 3.67, 22.23], [-2.86, 0.86, 22.28], [-4.83, 3.55, 20.32], [-0.24, 0.96, 20.81], [-2.78, 1.45, 20.05]], "relaxed_positions_A": [[-2.78, -1.6, 6.87], [-4.17, -0.8, 9.17], [-2.78, 4.82, 11.42], [-2.79, -1.61, 13.66], [-4.2, -0.8, 15.93], [-4.13, -2.45, 18.23], [-4.17, 0.81, 6.87], [-5.56, 1.61, 9.17], [-2.78, 0.0, 11.42], [-4.17, 0.81, 13.67], [-5.55, 1.6, 15.96], [-5.57, 0.06, 18.38], [-1.39, 0.81, 6.87], [-2.78, 1.61, 9.17], [0.0, 0.0, 11.42], [-1.39, 0.81, 13.66], [-2.78, 1.6, 15.97], [-2.8, -0.03, 18.2], [-2.78, 3.22, 6.87], [-4.17, 4.02, 9.17], [-1.39, 2.41, 11.42], [-2.78, 3.21, 13.68], [-4.16, 4.0, 15.94], [-4.18, 2.4, 18.39], [-5.56, 3.22, 6.87], [-5.56, -3.21, 9.17], [-4.17, 2.41, 11.42], [-5.57, 3.21, 13.66], [-5.56, -3.2, 15.93], [-6.98, 2.4, 18.18], [-5.56, -1.6, 6.87], [-1.39, 4.02, 9.17], [-4.17, -2.41, 11.42], [-5.58, -1.6, 13.68], [-1.41, 4.0, 16.0], [-1.37, 2.39, 18.43], [-1.39, 5.63, 6.87], [-1.39, -0.8, 9.17], [-5.57, 0.0, 11.42], [-1.39, 5.62, 13.67], [-1.4, -0.81, 15.9], [-2.76, 4.78, 18.31], [-6.27, -1.01, 33.42], [-5.86, 1.32, 33.43], [-3.22, -1.71, 32.99], [-2.1, 5.43, 31.56], [-5.08, -2.38, 31.55], [-4.71, 0.0, 31.28], [-6.05, 1.54, 29.97], [-1.59, -0.83, 29.18], [-4.2, -0.58, 29.07], [-5.95, 1.42, 27.61], [-5.74, -1.59, 27.52], [-1.35, -1.08, 26.69], [-4.84, 0.13, 25.9], [-6.34, 1.97, 24.92], [-5.32, -2.18, 24.92], [-1.32, 4.53, 23.88], [-3.23, -1.49, 23.04], [-6.12, 1.24, 22.24], [-5.56, -1.52, 22.31], [-1.54, 5.78, 20.1], [-2.63, -1.38, 20.61], [-5.37, -1.53, 20.02], [-3.49, 1.4, 33.42], [-3.07, 3.73, 33.43], [-0.44, 0.7, 32.99], [-4.89, 3.02, 31.56], [-2.29, 0.03, 31.55], [-1.93, 2.41, 31.28], [-3.26, 3.95, 29.97], [-4.37, -3.24, 29.18], [-1.42, 1.83, 29.07], [-3.16, 3.83, 27.61], [-2.96, 0.82, 27.52], [-4.13, -3.49, 26.69], [-2.05, 2.54, 25.9], [-3.53, 4.37, 24.91], [-2.52, 0.23, 24.89], [-4.13, 2.1, 23.87], [-0.54, 0.94, 23.19], [-3.45, 3.68, 22.22], [-2.86, 0.87, 22.27], [-4.83, 3.55, 20.31], [-0.23, 0.93, 20.82], [-2.79, 1.41, 20.03]], "largest_force_eV_per_A": 0.017}, "notes_on_the_results": {"warnings": ["Alone, the slab of Pt₆Si₅ has rearranged, moving an atom of Si by 1.9 Å. Its bare levels are that slab's, and the work is measured against it."]}, "run_times": ["structure search with the learned potential PET-MAD and D3 (86 atoms): 393 s on 16 vCPUs (AMD EPYC).", "r²SCAN+rVV10 relaxation of a slab in our DFT code, 7 runs (42 to 86 atoms): 66 to 494 s each on 16 vCPUs (Intel Xeon).", "r²SCAN+rVV10 single point of a slab in our DFT code, 7 runs (42 to 86 atoms): 123 to 282 s each on 16 vCPUs (Intel Xeon)."]}